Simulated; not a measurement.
{"step": "CH3C(CH2)2NH2* → CH3C(CH)(CH2)NH2* + H*", "face": "β-Mo₂N(001)", "about": "Part of a network of reactions for the thermal atomic layer deposition of Mo2N on itself. The slab was cut from the crystal at rev-vdW-DF2's lattice (a = 4.244, c = 7.987 Å), and is 10.3 Å thick, with its lowest 67% of atoms held and Mo and N outermost. In rev-vdW-DF2 it had the lowest surface energy of 12 endings with the film's own formula, of 8 low-index faces that aren't polar, each in its smallest cell. In rev-vdW-DF2's tests of this slab with Cl, CO and an adatom, a finer k-mesh than the energies' moved an energy of adsorption by up to 0.03 eV (1.3%), a wider cell (where the site was the same) by 0.01 eV (0.4%), and more held layers by 0.01 eV (0.6%), where the percentages are of those energies' mean size. In rev-vdW-DF2 3.5% of the bulk crystal's phonon modes are imaginary, down to 125i cm⁻¹, so it may distort, though this slab didn't. By that functional's static energies this ending would take up more N wherever the film is stable, so a lone fragment here binds to a face that would probably be partly covered. Vibrations are taken on a rigid slab, so by the reduced mass the stretch of a bond to one of its N, other than H's, can be a quarter or more too low. The film is taken to be this form of the crystal, though it may grow in another, or be amorphous.", "method": "Plane-wave PAW DFT in our DFT code. rev-vdW-DF2 made the structures and vibrations, from starts that learned potentials proposed, and r²SCAN+rVV10, optB88-vdW and RPBE are single points on those structures. optB88-vdW is close kin to rev-vdW-DF2, so their agreement shows little, and RPBE has no dispersion, so it binds large fragments too weakly. A star marks what is adsorbed. Each fragment is alone in its cell on a clean face, where a film that grows is crowded and rough. Energies are electronic, with no zero-point energy unless they say so. The slab is Mo72N36, with its lowest 72 atoms held, in a cell of 1.08 nm² by 27.5 Å, with a dipole correction. Its k-mesh is 2×2 shifted for structures and 3×3 shifted for energies, which are extrapolated from a Gaussian smearing of 0.2 eV. Each energy had a search for lower electronic states. rev-vdW-DF2's also tested for a magnet, and the other methods have spin only where it found one. Wavenumbers are with the slab held still, so by the reduced mass the stretch of a bond to one of its atoms is too low, by up to about half where that atom is much the lighter. Reactants and products are each at their lowest found, and apart, from runs that aren't among those timed here. Atoms count as bonded within 1.22 times the sum of their covalent radii plus 0.1 Å, and hollows of different stacking aren't told apart.", "search": "The learned potential PET-MAD began 18 scans and 40 guesses with the bonds half made, and refined the lowest, which it also tried at 24 other places. Another learned potential climbed from 32 copies of the lowest tops. DFT tried 2 of the lowest paths, and a lower one may exist. Moves between sites and conformers are taken to be faster than the step. One calculator jumped between all these structures, which is the likely cause of any warning on its trajectory's energy.", "known_errors": ["Against 15 barriers of small molecules on Ru, Rh, Ir and NiAl, derived from measurements (three are those of functionals that match molecular beams, one of them RPBE), the mean absolute error was 0.41 eV (46% of the mean size) in rev-vdW-DF2, 0.50 (55%) in r²SCAN+rVV10, 0.35 (39%) in optB88-vdW and 0.16 (18%) in RPBE. On average rev-vdW-DF2 put the 7 from the gas 0.56 eV (77%) too low, the 5 splittings on the surface 0.29 eV (31%) too low and the 3 recombinations 0.28 eV (22%) too high. In rev-vdW-DF2, 29 differences between them of over 0.2 eV (0.87 on average) were 58% off, and 86% had the right sign. So rev-vdW-DF2 missed our pass mark (0.2 eV and 25%, with differences under 50% off and 85% right in sign). RPBE met it. Trends between faces are barely tested. No measured case had a halogen, a precursor or a large ligand, or was on Mo or a silicide.", "A random 162 steps were searched again on PET-MAD alone, about three times as hard and from another seed. In rev-vdW-DF2 its top was over 0.1 eV lower (about 14% of a typical barrier) in 24, and that much higher in 11. Only 10 of the lower ones were converged saddles that lead to the products, and those were at most 0.5 eV lower.", "As a test of the program alone, VASP made r²SCAN+rVV10 single points on the same structures for 1099 steps of smaller fragments without spin. Its barriers differed from our DFT code's by a mean 0.004 eV (0.6% of their mean size), and by at most 0.03."], "outcome": "The top is a saddle that was converged on DFT's forces, with a negative curvature along its mode. DFT relaxations from its two sides gave the structures before and after it. Those could stop at 0.05 eV/Å, so either may be a shelf and no true minimum.", "top_above_the_reactants_eV": {"rev-vdW-DF2": 0.65, "r²SCAN+rVV10": 0.67, "optB88-vdW": 0.66, "RPBE": 0.69, "range": "0.04 eV, 6% of their mean size (0.02 eV without RPBE)"}, "reaction_energy_eV": {"rev-vdW-DF2": 0.02, "r²SCAN+rVV10": 0.06, "optB88-vdW": 0.09, "RPBE": 0.12, "range": "0.10 eV, of values near zero (0.07 eV without RPBE)", "signs": "too near zero to tell"}, "rates": {"about": "By transition-state theory, at kT/h over the highest in free energy of the top and the two sides, with no tunnelling, diffusion or count of equivalent paths. Where two fragments meet, a constant is per site, and is to be multiplied by both coverages. The adsorbate's atoms vibrate harmonically on a rigid slab, with imaginary modes and those under 50 cm⁻¹ raised to that, which understates the entropy of what is loosely bound.", "°C": [200, 300, 400], "forward": {"rev-vdW-DF2_zero_point_change_to_the_top_eV": -0.11, "rev-vdW-DF2_prefactor_over_the_top_at_300_°C_per_s": "5.5e+12", "log10_rate_constant_per_s": {"rev-vdW-DF2": [7.0, 8.0, 8.8], "r²SCAN+rVV10": [6.8, 7.9, 8.6], "optB88-vdW": [6.8, 7.9, 8.7], "RPBE": [6.5, 7.7, 8.5], "range": [0.5, 0.3, 0.3], "range_without_RPBE": [0.2, 0.1, 0.2]}}, "backward": {"rev-vdW-DF2_zero_point_change_to_the_top_eV": 0.05, "rev-vdW-DF2_prefactor_over_the_top_at_300_°C_per_s": "6.6e+12", "log10_rate_constant_per_s": {"rev-vdW-DF2": [5.5, 6.8, 7.7], "r²SCAN+rVV10": [5.7, 7.0, 7.8], "optB88-vdW": [6.1, 7.3, 8.1], "RPBE": [6.1, 7.3, 8.1], "range": [0.6, 0.5, 0.4], "range_without_RPBE": [0.6, 0.5, 0.4]}}}, "in_rev-vdW-DF2": {"apart": {"CH3C(CH2)2NH2*": "C to 2 Mo; H to 1 Mo; C to 1 Mo; N to 1 Mo", "CH3C(CH)(CH2)NH2*": "C to 2 Mo; C to 1 Mo; N to 1 Mo", "H*": "H to 4 Mo"}, "along_the_path": {"before": {"eV_against_the_top_on_the_structures_mesh": -0.66, "parting_C1–H3_Å": 1.12, "bonded": "C to 2 Mo; H to 1 Mo; C to 1 Mo; N to 1 Mo"}, "top": {"eV_against_the_top_on_the_structures_mesh": 0.0, "parting_C1–H3_Å": 1.8, "bonded": "C to 2 Mo; H to 1 Mo; C to 1 Mo; N to 1 Mo"}, "after": {"eV_against_the_top_on_the_structures_mesh": -0.63, "parting_C1–H3_Å": 3.8, "bonded": "C to 2 Mo; H to 4 Mo; C to 1 Mo; N to 1 Mo"}}, "at_the_top": {"bonds_to_the_slab_Å": {"C1–Mo(s)": [2.13, 2.4], "H3–Mo(s)": [1.75], "C5–Mo(s)": [2.21], "N12–Mo(s)": [2.21]}, "own_bonds_Å": {"C1–C4": 1.54, "C4–C5": 1.54, "C4–C8": 1.54, "C4–N12": 1.51}, "bader_charge_e": -1.0, "bader_charges_e": {"C1": -0.47, "C4": 0.31, "C5": -0.27, "C8": 0.01, "N12": -1.01}, "work_function_eV": {"clean": 4.15, "with_it": 3.73}, "d_band_centre_of_the_bonded_atoms_when_clean_eV": -0.3, "largest_move_of_a_slab_atom_Å": 0.16, "wavenumbers_cm-1": "698i 138 153 193 222 260 295 316 385 479 511 522 581 592 648 692 760 892 913 925 982 999 1031 1068 1115 1179 1217 1255 1347 1385 1430 1440 1545 1676 2886 2911 2919 2974 2984 3012 3308 3383", "structure_Å": "C1 0.00 0.00 1.47; H2 -0.85 0.11 2.16; H3 -0.66 -1.68 1.50; C4 1.32 -0.06 2.26; C5 2.24 1.12 1.88; H6 1.80 2.04 2.28; H7 3.23 0.98 2.36; C8 1.03 -0.07 3.77; H9 1.96 -0.11 4.35; H10 0.40 -0.93 4.05; H11 0.49 0.85 4.05; N12 2.06 -1.33 1.93; H13 2.95 -1.33 2.45; H14 1.51 -2.13 2.27; Mo(s) -0.54 -1.58 -0.24; Mo(s) -0.49 1.25 -0.19; Mo(s) 2.44 1.35 -0.30; Mo(s) 2.42 -1.65 -0.23"}}, "run_times": ["a search for a fragment's poses with the learned potential PET-MAD (122 atoms): 1,165 s on 16 vCPUs (Intel Xeon).", "a search for a step's saddles with the learned potential PET-MAD (122 atoms): 707 s on 16 vCPUs (AMD EPYC).", "rev-vdW-DF2 search for a saddle and its ends in our DFT code, with the learned potential PET-MAD choosing the steps (122 atoms): 2,423 s on 16 vCPUs (Intel Xeon).", "rev-vdW-DF2 relaxation of a slab in our DFT code (108 atoms): 56 s on 16 vCPUs (AMD EPYC).", "rev-vdW-DF2 single point on a slab in our DFT code, with a search for lower electronic states, 3 runs (108 to 122 atoms): 31 to 1,487 s each on 16 vCPUs (AMD EPYC, Intel Xeon).", "r²SCAN+rVV10 single point on a slab in our DFT code, with a search for lower electronic states, 2 runs (108 to 122 atoms): 227 to 314 s each on 16 vCPUs (AMD EPYC).", "optB88-vdW single point on a slab in our DFT code, with a search for lower electronic states, 2 runs (108 to 122 atoms): 95 to 174 s each on 16 vCPUs (Intel Xeon).", "RPBE single point on a slab in our DFT code, with a search for lower electronic states, 2 runs (108 to 122 atoms): 106 to 122 s each on 16 vCPUs (Intel Xeon).", "searches for saddles and their ends with a learned potential, and not DFT (122 atoms): 22 s on one shared H100.", "rev-vdW-DF2 force constants of an adsorbate by finite differences in our DFT code, 3 runs (122 atoms): 720 to 1,309 s each on 16 vCPUs (AMD EPYC, Intel Xeon)."]}